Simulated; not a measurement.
{"material": "amorphous SiO₂/largely crystalline HfO₂ with an oxide layer of 75% Al and 25% Sc", "family": "dipole layers between amorphous silica and largely crystalline hafnia", "design": {"dopant": "Sc", "codopant": "Al", "share": 75}, "added_cations_1e14_per_cm2": {"Al": 5.44, "Sc": 1.81}, "method": "Learned potentials made this structure. NEP89 quenched the two films, and PET-MAD relaxed them, and then, with every mass set to 25 u, melted the middle of the stack at 5000 K, held it at 3200 K for 4.5 ps, cooled it to 1400 K in 9 ps and then to 100 K, and relaxed it. r²SCAN at 500 eV (PAW, Γ point, dipole correction) then relaxed it for up to 12 steps, towards 0.12 eV/Å. Atoms tagged 0 stayed where the potentials put them, and those tagged 2 moved as one body. The undoped stacks' and crystalline oxides' values were calculated beforehand in the DFT code, with the same PAW files. A threshold shift is the vacuum step of a blank, which is the same stack with a layer of HfO₂, less this stack's.", "check_against_measurements": "This method missed its check: for six elements, differences between mean shifts were 0.32 V off, where 0.25 was allowed and predicting no change gives 0.44. That supports a large change's direction, and not its size. The other quantities are unchecked. Measured with Al alone, in other stacks: +40 mV for each 10¹⁴/cm² (Suarez-Segovia et al., IEEE Electron Device Letters), and +0.12 V for 0.56 nm of its oxide (Zheng et al., IEEE Transactions on Electron Devices, 2022). Measured with Sc alone, in other stacks: −0.05 V for a whole film of its oxide, with fixed charge taken out (Adachi et al., ECS Transactions 11(4), 157, 2007).", "limits": "There is no silicon channel, gate metal or fixed charge, and the layer was put at the interface by hand. The potentials have no explicit long-range electrostatics. PET-MAD's energies favour large dipoles more than r²SCAN's do, so it probably exaggerates differences between layers. The slab's free faces can set its gap. The melt's height is fixed by an assumed volume for each oxide, which the added thickness mostly repeats.", "note": "This is one small glass. Its step scatters from glass to glass by 0.6 to 1.2 V, depending on the layer, so only the mean of many is a prediction. A state's shares are as the DFT code divides it among the atoms, and another division would give other shares.", "zero_of_the_shifts": "The blank only adds HfO₂ to HfO₂, which should shift nothing, yet its vacuum step lies 0.26 ± 0.05 V from that of the stack with no layer, for an unknown cause. So the zero of these shifts is unsure by about that much, and those from the blank were mostly more negative than the measured ones.", "threshold_shift_of_all_cells_V": {"mean": 0.098, "standard_error": 0.076, "cells": 128, "mean_from_the_stack_with_no_layer": 0.363}, "r2SCAN": {"vacuum_step_hafnia_less_silica_eV": -2.059, "slab_gap_eV": 3.818, "highest_filled_state_shares": {"O": 0.94, "Si": 0.04, "Hf": 0.01, "Al": 0.0, "Sc": 0.01}, "lowest_empty_state_shares": {"O": 0.4, "Si": 0.0, "Hf": 0.6, "Al": 0.01, "Sc": 0.0}, "threshold_shift_V": 0.466, "largest_force_left_eV_per_angstrom": 0.298, "dopants": {"Al": {"effective_coordination_number": 3.96, "oxygen_bond_angstrom": 1.782, "share_of_its_oxygens_on_Si": 0.16, "share_of_its_oxygens_on_Hf": 0.74}, "Sc": {"effective_coordination_number": 3.54, "oxygen_bond_angstrom": 1.988, "share_of_its_oxygens_on_Si": 0.75, "share_of_its_oxygens_on_Hf": 0.62}}, "Si_O_Si_bridges": 41, "oxygens_on_one_Si": 14, "O_O_bonds": 0}, "structure_from_the_learned_potentials": {"cell_angstrom": [10.5, 10.5, 29.0], "elements": "O O O Si O O Si O O Si Si Si O O Si Si O Si O Si O Si Si Si O O Si O Si O O O Si Si O O Si O O Si O O Si O O O O O O O O O O Si O Si Si O O Si O O O O O O O O Si O O O O O O O Hf Hf Hf Hf Hf Hf O Hf O Hf O O O O Hf O Hf O O O Hf O O Hf O O O O O O Hf Hf O O O O Hf Hf O O O O O O O O O O Hf O O O O O Hf Hf Hf Hf O Hf O Hf O O O O O Hf O O Al Sc O Al O O Al Al O O Al O Sc Al O O O O", "tags": "10010000100000111011110111110010001010000100001011110011000110000111010121122221211111121222112222112211111121212121211121222121221122221212122111111111111111111111", "positions_angstrom": [[9.399, 8.942, 16.967], [1.394, 6.51, 7.729], [8.62, 4.161, 5.471], [0.66, 6.42, 11.345], [8.257, 10.079, 9.011], [5.277, 7.773, 5.943], [3.845, 8.242, 6.511], [9.301, 0.424, 6.91], [5.541, 8.696, 9.931], [4.896, 7.31, 9.222], [1.675, 0.043, 9.097], [8.517, 4.153, 8.599], [9.757, 8.275, 7.643], [2.667, 0.768, 8.06], [7.041, 9.419, 10.123], [7.149, 2.369, 11.367], [9.479, 0.002, 14.963], [6.628, 7.547, 6.797], [4.415, 6.223, 10.238], [4.285, 2.635, 11.799], [4.192, 4.232, 11.846], [5.991, 9.954, 12.82], [4.367, 3.67, 6.514], [7.718, 7.813, 12.364], [8.034, 8.386, 10.882], [10.037, 5.347, 11.82], [8.462, 5.087, 11.494], [2.239, 8.632, 14.668], [2.022, 5.938, 6.346], [6.277, 7.185, 8.364], [6.391, 10.435, 11.29], [3.202, 4.806, 6.38], [3.911, 0.792, 7.049], [8.727, 9.536, 7.561], [6.578, 2.539, 9.828], [3.847, 7.892, 8.115], [1.271, 7.348, 14.2], [3.892, 2.138, 6.091], [4.679, 3.568, 8.103], [0.535, 7.675, 8.449], [0.061, 2.708, 6.64], [4.087, 2.17, 10.242], [7.195, 4.681, 6.142], [7.486, 8.92, 6.729], [1.434, 8.998, 8.693], [0.747, 5.16, 5.629], [2.841, 7.273, 19.491], [3.81, 9.864, 6.268], [0.197, 7.136, 9.971], [8.383, 1.394, 11.687], [7.625, 6.223, 12.255], [3.172, 1.937, 12.69], [7.202, 4.192, 7.68], [10.064, 4.243, 6.291], [5.785, 2.203, 12.293], [3.62, 5.69, 11.557], [5.148, 2.332, 9.032], [7.341, 6.294, 6.08], [0.371, 0.977, 8.896], [1.94, 1.543, 15.332], [2.11, 10.494, 10.659], [2.702, 7.331, 5.757], [9.688, 4.899, 7.742], [8.979, 2.593, 8.716], [5.714, 4.137, 5.664], [2.059, 5.651, 11.129], [7.039, 0.089, 13.915], [8.304, 5.059, 9.893], [9.943, 1.676, 7.764], [0.898, 7.463, 12.626], [5.21, 1.019, 8.045], [6.248, 8.337, 12.839], [9.965, 0.783, 23.529], [6.47, 4.998, 16.012], [9.938, 4.923, 15.986], [1.216, 3.176, 21.513], [2.968, 4.593, 21.994], [1.216, 1.931, 23.1], [8.222, 7.175, 23.104], [3.308, 5.668, 18.354], [6.468, 4.594, 21.993], [8.27, 3.909, 19.379], [8.7, 2.843, 14.677], [9.448, 6.724, 17.02], [1.883, 5.869, 14.544], [4.153, 9.223, 15.46], [6.257, 2.459, 16.25], [8.227, 8.425, 21.521], [10.236, 4.106, 19.812], [1.218, 5.704, 21.713], [9.969, 9.84, 22.007], [1.219, 8.425, 21.52], [0.526, 9.654, 15.885], [9.957, 9.634, 19.823], [9.972, 8.472, 23.483], [2.967, 8.474, 23.477], [8.217, 1.928, 23.099], [2.965, 3.226, 23.469], [8.74, 8.413, 13.434], [8.034, 9.11, 15.175], [9.966, 3.224, 23.474], [4.716, 0.455, 21.71], [0.008, 7.014, 18.685], [7.372, 10.493, 17.53], [6.363, 9.473, 19.852], [4.056, 4.305, 15.029], [4.585, 8.577, 19.345], [2.781, 0.502, 17.999], [4.719, 5.708, 21.706], [1.868, 5.228, 17.196], [6.465, 3.225, 23.465], [3.383, 0.816, 15.887], [2.965, 9.842, 22.003], [8.148, 9.263, 18.847], [2.972, 6.031, 23.522], [6.345, 4.202, 19.899], [8.219, 0.452, 21.714], [1.105, 0.999, 16.662], [2.939, 4.305, 19.859], [2.97, 9.85, 19.811], [2.967, 0.785, 23.525], [5.035, 6.868, 18.315], [1.215, 0.453, 21.716], [4.714, 3.181, 21.51], [6.467, 9.842, 22.002], [5.101, 1.666, 18.766], [6.469, 6.031, 23.521], [1.6, 9.301, 17.636], [8.223, 3.176, 21.512], [8.22, 5.704, 21.71], [8.106, 3.768, 16.22], [6.224, 6.924, 16.627], [4.716, 1.931, 23.094], [4.72, 7.178, 23.1], [9.968, 6.03, 23.526], [9.969, 4.591, 21.998], [8.031, 2.541, 18.025], [1.219, 7.176, 23.105], [7.601, 7.54, 18.104], [6.47, 8.473, 23.474], [4.268, 9.498, 17.522], [4.718, 8.43, 21.518], [6.465, 0.785, 23.523], [1.097, 8.422, 19.401], [4.286, 7.092, 15.665], [1.99, 1.99, 18.957], [3.724, 5.87, 14.478], [2.596, 0.139, 12.52], [1.388, 0.54, 14.169], [5.134, 3.797, 16.222], [7.773, 3.748, 11.988], [8.366, 5.152, 17.897], [4.824, 3.256, 19.519], [1.164, 4.633, 15.709], [7.97, 7.091, 15.622], [4.456, 10.006, 13.439], [1.347, 3.344, 19.749], [1.643, 3.074, 15.172], [8.715, 1.281, 13.602], [6.52, 1.482, 17.69], [3.856, 6.553, 12.884], [0.143, 7.591, 15.338], [6.078, 8.82, 15.71], [4.547, 4.102, 17.885]]}, "structure_after_r2SCAN": {"cell_angstrom": [10.5, 10.5, 29.0], "elements": "O O O Si O O Si O O Si Si Si O O Si Si O Si O Si O Si Si Si O O Si O Si O O O Si Si O O Si O O Si O O Si O O O O O O O O O O Si O Si Si O O Si O O O O O O O O Si O O O O O O O Hf Hf Hf Hf Hf Hf O Hf O Hf O O O O Hf O Hf O O O Hf O O Hf O O O O O O Hf Hf O O O O Hf Hf O O O O O O O O O O Hf O O O O O Hf Hf Hf Hf O Hf O Hf O O O O O Hf O O Al Sc O Al O O Al Al O O Al O Sc Al O O O O", "tags": "10010000100000111011110111110010001010000100001011110011000110000111010121122221211111121222112222112211111121212121211121222121221122221212122111111111111111111111", "positions_angstrom": [[9.312, 8.866, 16.784], [1.394, 6.51, 7.729], [8.62, 4.161, 5.471], [0.614, 6.262, 11.175], [8.257, 10.079, 9.011], [5.277, 7.773, 5.943], [3.845, 8.242, 6.511], [9.301, 0.424, 6.91], [5.586, 8.64, 9.997], [4.896, 7.31, 9.222], [1.675, 0.043, 9.097], [8.517, 4.153, 8.599], [9.757, 8.275, 7.643], [2.667, 0.768, 8.06], [7.088, 9.411, 10.126], [7.05, 2.54, 11.429], [9.181, 0.274, 15.264], [6.628, 7.547, 6.797], [4.507, 6.121, 10.166], [4.172, 2.536, 11.778], [3.952, 4.127, 11.783], [6.046, 9.936, 12.768], [4.367, 3.67, 6.514], [8.094, 8.012, 12.439], [8.173, 8.481, 10.896], [10.171, 5.003, 11.593], [8.535, 5.109, 11.484], [2.161, 8.605, 14.192], [2.022, 5.938, 6.346], [6.277, 7.185, 8.364], [6.44, 10.437, 11.266], [3.202, 4.806, 6.38], [3.911, 0.792, 7.049], [8.727, 9.536, 7.561], [6.528, 2.636, 9.861], [3.847, 7.892, 8.115], [1.162, 7.3, 13.948], [3.892, 2.138, 6.091], [4.679, 3.568, 8.103], [0.535, 7.675, 8.449], [0.061, 2.708, 6.64], [4.062, 2.076, 10.216], [7.195, 4.681, 6.142], [7.486, 8.92, 6.729], [1.434, 8.998, 8.693], [0.747, 5.16, 5.629], [2.753, 7.289, 18.945], [3.81, 9.864, 6.268], [0.083, 7.057, 9.887], [8.325, 1.608, 11.651], [8.238, 6.414, 12.39], [3.112, 1.74, 12.676], [7.202, 4.192, 7.68], [10.064, 4.243, 6.291], [5.689, 2.244, 12.304], [3.62, 5.635, 11.431], [5.148, 2.332, 9.032], [7.341, 6.294, 6.08], [0.371, 0.977, 8.896], [1.742, 1.494, 14.909], [2.099, 10.438, 10.648], [2.702, 7.331, 5.757], [9.688, 4.899, 7.742], [8.979, 2.593, 8.716], [5.714, 4.137, 5.664], [2.098, 5.733, 10.921], [6.968, 0.208, 13.871], [8.267, 5.079, 9.888], [9.943, 1.676, 7.764], [0.654, 7.341, 12.427], [5.21, 1.019, 8.045], [6.572, 8.379, 12.929], [9.884, 0.834, 23.063], [6.419, 4.916, 15.421], [9.805, 4.885, 15.559], [1.134, 3.227, 21.048], [2.887, 4.644, 21.529], [1.134, 1.982, 22.635], [8.14, 7.226, 22.638], [3.255, 5.738, 17.749], [6.386, 4.646, 21.528], [8.176, 3.831, 18.911], [8.789, 2.731, 14.248], [9.379, 6.646, 16.686], [1.772, 5.808, 14.239], [3.964, 9.077, 15.214], [6.198, 2.377, 15.832], [8.146, 8.476, 21.056], [10.138, 4.134, 19.343], [1.136, 5.755, 21.248], [9.887, 9.891, 21.541], [1.138, 8.476, 21.055], [0.272, 9.69, 15.609], [9.898, 9.663, 19.406], [9.89, 8.523, 23.018], [2.886, 8.525, 23.011], [8.135, 1.98, 22.633], [2.884, 3.277, 23.004], [8.999, 8.927, 13.449], [7.754, 9.32, 15.23], [9.885, 3.276, 23.009], [4.635, 0.506, 21.245], [-0.091, 6.96, 18.373], [7.18, 10.324, 17.094], [6.274, 9.536, 19.428], [3.889, 4.145, 14.691], [4.501, 8.6, 18.93], [2.682, 0.558, 17.601], [4.637, 5.759, 21.24], [1.676, 5.05, 16.872], [6.383, 3.276, 22.999], [3.165, 0.678, 15.374], [2.884, 9.893, 21.538], [8.082, 9.15, 18.56], [2.89, 6.082, 23.057], [6.275, 4.202, 19.451], [8.138, 0.503, 21.249], [1.01, 1.045, 16.331], [2.915, 4.402, 19.375], [2.848, 9.872, 19.388], [2.885, 0.836, 23.06], [5.056, 6.905, 18.036], [1.133, 0.504, 21.25], [4.633, 3.233, 21.045], [6.385, 9.894, 21.537], [4.976, 1.713, 18.293], [6.387, 6.083, 23.056], [1.522, 9.317, 17.209], [8.141, 3.227, 21.047], [8.138, 5.756, 21.245], [8.04, 3.635, 15.714], [6.214, 6.739, 16.343], [4.634, 1.982, 22.629], [4.638, 7.229, 22.635], [9.886, 6.081, 23.061], [9.887, 4.642, 21.533], [7.947, 2.404, 17.626], [1.137, 7.228, 22.64], [7.558, 7.427, 17.842], [6.388, 8.525, 23.009], [4.184, 9.596, 17.174], [4.636, 8.481, 21.053], [6.383, 0.836, 23.058], [1.015, 8.414, 18.956], [3.982, 6.846, 15.662], [1.984, 2.073, 18.574], [3.588, 5.746, 14.27], [2.538, -0.078, 12.478], [0.95, 0.495, 13.831], [5.102, 3.723, 15.766], [7.534, 3.996, 12.015], [8.172, 5.059, 17.399], [4.72, 3.323, 19.047], [1.014, 4.543, 15.334], [7.918, 7.216, 15.35], [4.48, 9.821, 13.271], [1.296, 3.472, 19.253], [1.457, 3.018, 14.7], [9.021, 1.042, 13.364], [6.421, 1.399, 17.279], [3.897, 6.518, 12.748], [0.171, 7.548, 15.192], [5.83, 8.568, 15.484], [4.562, 4.194, 17.414]]}, "run_times": ["melt and quench of 2 cells with the learned potential PET-MAD, 64 runs (164 atoms): 2,439 to 7,395 s each on 4 vCPUs (AMD EPYC, Intel Xeon).", "r²SCAN relaxation, 128 runs (164 atoms): 96 to 941 s each on 16 vCPUs (AMD EPYC, Intel Xeon).", "HSE06 single point, 4 runs (164 atoms): 360 to 808 s each on 16 vCPUs (AMD EPYC, Intel Xeon)."]}